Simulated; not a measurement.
{"material": "bilayer SrThBr₆", "family": "bilayers of layered halides, oxides and other crystals", "design": {"layer": "SrThBr6"}, "joint": "bilayer SrThBr₆", "method": "Two layers in vacuum, at 0 K, with their atoms and lattice relaxed in r²SCAN+rVV10 (PAW, 500 eV, and 700 eV for the lattice). They are also pressed up to 1.2 Å closer and relaxed again, and the lower minimum is kept. Stiffnesses are those between the layers' centres of mass, with each plane of atoms free to move as a whole, and that for shear is the mean of two directions. The parted layers keep the joint's lattice. Where a crystal has two unlike gaps that alternate, only one is calculated. Band gaps are found on a k-mesh, where any spin–orbit shift is r²SCAN's, and any shift to HSE06 is interpolated from a mesh that may be coarser. Energies and forces have no spin–orbit coupling or dipole correction. No other stacking, magnetic order or charge-density wave is sought.", "check_against_measurements": {"summary": "The gap was compared with those of 43 bulk crystals (Crystallography Open Database), 36 of them with halogens outermost. On the 40 that gave a value it was 0.02 Å too wide on average, and 0.11 Å off in a change between two of them, against 1.0 Å for predicting none. Only three had gaps under 2 Å, which came out about 0.16 Å too narrow, and without them the error is 0.09 Å against 0.46. All but one had at most 8 atoms in a layer's cell, as only half of the list does. The comparison leaves out hydroxides, which are unchecked, and five layers with pnictogens outermost that had been compared earlier, one of which was 1.1 Å wider than its bulk crystal. The stiffnesses were compared with 13 crystals' each, nearly all from a bulk crystal's elastic constants or vibrations, which needn't be a bilayer's. A change in the shear stiffness was off by a factor of 2.3, against 2.7 for predicting none, and one in the normal stiffness by a factor of 2.6, which is no better than predicting none. Without that same pnictogen the factors are 1.5 and 1.9. The work of separation is unchecked.", "properties": {"gap between the layers": {"bar": "met", "least_change_taken_as_resolved": "0.35 Å"}}, "failed": {"normal stiffness": "an error in a change of 0.96 in the logarithm, against a bar of 0.25 and 0.88 for predicting no change"}}, "start": "The layers began as they lie in a library's structure of the crystal, in space group 51, which a learned potential had relaxed. Their gap began at 2.04 Å. Once relaxed, they were pressed 0.1 Å closer and relaxed again, which led to the same energy, within 0.002 J/m².", "spins": "The calculation has no spin polarisation, since parallel spins didn't lower the energy of one layer, as it began, by over 5 meV a cell.", "k_mesh": [13, 6], "values": {"normal_stiffness_GPa_per_nm": 107.7, "breathing_mode_per_cm": 40.6, "breathing_mode_share_of_rigid_motion": 0.85, "shear_stiffness_GPa_per_nm": 57.6, "shear_modes_per_cm": [28.2, 31.2], "gap_between_outermost_nuclei_angstrom": 1.196, "nearest_atoms": "Br–Th", "nearest_distance_angstrom": 3.39, "work_of_separation_J_per_m2": 0.44, "rigid_pull_angstrom_and_J_per_m2": [[-0.36, 0.1599], [-0.18, 0.0316], [0.0, 0.0], [0.18, 0.0203], [0.36, 0.0663], [0.54, 0.1229], [0.72, 0.1818], [0.9, 0.2385], [1.08, 0.2906]], "one_layer_as_it_lies_in_the_joint": {"method": "HSE06 plus r²SCAN's spin–orbit shift", "band_gap_eV": 2.93}, "bilayer": {"method": "HSE06 plus r²SCAN's spin–orbit shift", "band_gap_eV": 3.73}}, "structure_before_relaxing": {"lattice_angstrom": [[4.2855, 0.0, 0.0], [0.0, 9.3786, 0.0], [0.0, 0.0, 25.92]], "symbols": ["Sr", "Br", "Br", "Br", "Br", "Br", "Th", "Br", "Sr", "Br", "Br", "Br", "Br", "Br", "Th", "Br"], "positions_angstrom": [[2.143, 2.345, 9.848], [2.143, 8.66, 10.973], [0.0, 4.26, 8.335], [0.0, 2.345, 11.942], [2.143, 5.408, 10.973], [0.0, 0.429, 8.335], [0.0, 7.034, 9.571], [2.143, 7.034, 7.547], [2.143, 7.034, 16.072], [0.0, 7.034, 13.978], [0.0, 8.949, 17.585], [0.0, 5.119, 17.585], [2.143, 3.971, 14.947], [2.143, 0.719, 14.947], [0.0, 2.345, 16.349], [2.143, 2.345, 18.373]], "layer": [0, 0, 0, 0, 0, 0, 0, 0, 1, 1, 1, 1, 1, 1, 1, 1]}, "structure": {"lattice_angstrom": [[4.3571, 0.0, 0.0], [0.0, 9.2291, 0.0], [0.0, 0.0, 25.92]], "symbols": ["Sr", "Br", "Br", "Br", "Br", "Br", "Th", "Br", "Sr", "Br", "Br", "Br", "Br", "Br", "Th", "Br"], "positions_angstrom": [[2.179, 2.307, 10.146], [2.179, 8.612, 11.345], [0.0, 4.164, 8.793], [0.0, 2.307, 12.362], [2.179, 5.232, 11.345], [0.0, 0.451, 8.793], [0.0, 6.922, 10.168], [2.179, 6.922, 8.148], [2.179, 6.922, 15.774], [0.0, 6.922, 13.558], [0.0, 8.778, 17.127], [0.0, 5.066, 17.127], [2.179, 3.997, 14.575], [2.179, 0.617, 14.575], [0.0, 2.307, 15.752], [2.179, 2.307, 17.772]], "layer": [0, 0, 0, 0, 0, 0, 0, 0, 1, 1, 1, 1, 1, 1, 1, 1]}, "run_times": ["r²SCAN+rVV10 single points, 2 runs (8 atoms): 25 to 37 s each on 16 vCPUs (AMD EPYC, Intel Xeon).", "r²SCAN+rVV10 relaxation of the lattice in the DFT code, 2 runs (16 atoms): 185 to 210 s each on 16 vCPUs (AMD EPYC).", "r²SCAN+rVV10 relaxation, 3 runs (8 to 16 atoms): 13 to 68 s each on 16 vCPUs (AMD EPYC, Intel Xeon).", "r²SCAN+rVV10 single points, 9 runs (16 atoms): 75 to 821 s each on 16 vCPUs (AMD EPYC, Intel Xeon).", "r²SCAN+rVV10 band edges, 4 runs (8 to 16 atoms): 6 to 12 s each on 16 vCPUs (AMD EPYC).", "r²SCAN spin–orbit band edges (8 atoms): 43 s on 16 vCPUs (AMD EPYC).", "HSE06 band edges, 2 runs (8 to 16 atoms): 65 to 236 s each on 16 vCPUs (AMD EPYC).", "r²SCAN spin–orbit band edges (16 atoms): 47 s on 60 vCPUs (AMD EPYC)."]}